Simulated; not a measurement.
{"subject": "ZnO with Tl on 2.78% of the Zn sites (1.2×10²¹ cm⁻³)", "series": ["Dopants on 2.78% of the Zn sites of ZnO (1.2×10²¹ cm⁻³)", "Tl on Zn in ZnO"], "host": {"name": "ZnO", "space_group": "P6_3mc", "conventional_vectors_ang": {"a": [3.235, 0.0, 0.0], "b": [-1.618, 2.802, 0.0], "c": [0.0, 0.0, 5.212]}, "about": "Its lattice was relaxed beforehand in our DFT code, with r²SCAN.", "conduction_edge_at": "Γ", "valence_edge_at": "Γ"}, "cell": {"about": "One neutral dopant in a periodic cell with the undoped lattice, so the dopants form an ordered array, all of them substitutional, with no pairs, clusters or compensating defects. It doesn't show whether so much can be dissolved, or how much of it would be active in a real sample. In particular, one neutral dopant can't form a negative DX centre by taking another's electron.", "formula": "Zn35O36Tl", "nearest_dopants_apart_ang": 9.7, "vectors_ang": [[9.706, 0.0, 0.0], [4.853, 8.406, 0.0], [0.0, 0.0, 10.423]]}, "structure": {"method": "r²SCAN in VASP 6.6.1 (our patched build), on a k-mesh of 3×3×3, through Γ, with our own optimiser. PBEsol first relaxed 6 starts with no symmetry in a cell of 72 atoms: the dopant on its site, with its neighbours moved out or in, with a bond broken in either of two ways, and shaken. r²SCAN then relaxed the lowest few there, each with the symmetry that it nearly had, and the best once more with no symmetry and a bond stretched. A form with less symmetry is taken only if it's lower by about 0.03 eV. In r²SCAN, a dopant whose valence differs from the replaced atom's began with a moment, and unless one is given lost it, or was lower without it. A hybrid's own relaxation, which wasn't run, might trap a carrier that this leaves free. On a k-mesh of 4×4×4, shifted off Γ, the best form's forces were large, so it was relaxed again there.", "site": "Zn site, beside 4 O", "point_group": "3m", "keeps_the_site's_symmetry": true, "dopant's_move_ang": 0.05, "bonds_ang": ["O 2.218", "O 2.218", "O 2.218", "O 2.252"], "moment_bohr_magnetons": 0.46, "the_replaced_atom's_bonds_ang": ["O 1.971", "O 1.971", "O 1.971", "O 1.978"], "atoms_near_the_dopant_ang": ["Tl 0.000 0.000 0.000", "O -1.798 -1.038 -0.780", "O 0.000 2.076 -0.780", "O 1.798 -1.038 -0.780", "O 0.000 0.000 2.252", "Zn -1.670 -0.964 2.644", "Zn 0.000 1.929 2.644", "Zn 1.670 -0.964 2.644", "O 0.000 0.000 -3.274", "Zn 1.645 2.837 -0.039", "Zn -1.634 -2.843 -0.039", "Zn 3.279 0.006 -0.039", "Zn 1.634 -2.843 -0.039", "Zn -3.279 0.006 -0.039", "Zn -1.645 2.837 -0.039", "Zn -1.644 -0.949 -2.749", "Zn 0.000 1.899 -2.749", "Zn 1.644 -0.949 -2.749", "O 1.613 2.800 1.935", "O -1.618 -2.797 1.935", "O 3.231 -0.003 1.935", "O 1.618 -2.797 1.935", "O -3.232 -0.003 1.935", "O -1.614 2.800 1.935", "O 3.235 1.868 -0.666", "O 0.000 -3.735 -0.666", "O -3.235 1.868 -0.666"]}, "lattice_strain": {"method": "r²SCAN in VASP 6.6.1 (our patched build): the doped cell's stress, less the undoped cell's and corrected for the plane waves' cutoff and the forces left on its atoms, over the host's stiffness. This is the strain that would free the cell, to first order, averaged over the dopant's orientations. It includes the free carriers' own effect. The bands below are at the undoped lattice, and the gap's further change is the undoped host's under this strain, in r²SCAN.", "known_error": "Against measured lattices, for 17 dopants in Si, Ge, diamond, GaAs, GaSb and two oxides, the median error in the strain over the dopants' density was 0.25 Å³, or 9%, with every sign right, which passed our check. In those oxides, Nb's in SrTiO₃ was 1% too large, and Sn's in In₂O₃ 37% too small. It has no layered host.", "mean_linear_strain_percent": 0.473, "by_axis_percent": {"across c": 0.428, "along c": 0.563}, "linear_strain_over_the_dopants'_density_ang3": 4.02, "gap's_further_change_eV": -0.023}, "bands": {"method": "Each method is a self-consistent run in VASP 6.6.1 (our patched build) on the structure above, with a Gaussian smearing of 0.08 eV and no spin–orbit coupling. Our own script unfolds its orbitals by projecting them on the host's Bloch states. A doped cell's band edge is where most of the weight of the host's edge state has gone, so the dopant's own states may lie in the gap beyond it. Where the dopant splits degenerate states, an edge or valley is the mean of those that fold onto one k-point of the cell. Changes are from the same cell with no dopant, and an edge's own shift is against the mean potential at the cores of the host's atoms beyond the dopant's neighbours. A share on an atom is that of the weight within all the atoms' spheres. Carriers count as free where over half of their orbital (or 35%, if that gives a whole number of them) lies on the host's few states nearest the edge, or nearly all on its nearest dozen, and the edge itself holds some. Two filled orbitals that share one such state evenly count as one. The plane waves reach 430 eV, with the PAW files O_GW, Tl_d_GW and Zn_GW. Levels are from the doped cell's valence edge, and their ranges are over the k-points that were run. The dopant's own are the states with over a quarter of their weight on it, within the energies that were looked at. For these levels, an edge that isn't well defined is taken as the undoped cell's, aligned by the potential at the cores, or, in a cell with no free carriers or partly filled band, as its lowest empty level, if that is higher.", "known_error": "Which of a dopant's carriers are bound, and its own levels, weren't checked against measurements, and one dopant in a cell can't be a mixture of charge states. Mo on 6.25% of In₂O₃'s In sites has no free electrons here in HSE06, though measured Mo-doped films have 2 to 5×10²⁰ cm⁻³. In our tests on F in ZnO and Al in Si, a cutoff of 620 eV with finer grids moved the meta-GGAs' change of gap, Fermi level and mass by at most 1%. For Al in 54 atoms of Si, a finer k-mesh moved HSE06's by 3%, 1% and under 1%. The array's shape matters. For 147 dopants in two shapes of cell, scaled to one concentration, r²SCAN's change of gap differed by a median of 0.012 eV (28% of it), and for one in ten by over 0.04 eV, or more than its own size.", "HSE06, a screened hybrid": {"k_mesh": "2×2×2, shifted off Γ", "spin": "It was started with a moment, and the array's moments are all parallel. An edge's level is the two spins' mean.", "outcome": "The dopant mixes so strongly with the host's conduction band that its electrons are neither clearly free nor clearly bound, so they are given no number, Fermi level or mass.", "moment_bohr_magnetons": {"in_the_dopant's_sphere": 0.24, "in_its_neighbours'": 0.43}, "undoped_gap_eV": 2.514, "conduction_edge": {"note": "It isn't well defined, since the dopant spreads its weight over levels that lie well apart.", "split_in_the_majority_spin_between": [{"shift_eV": -0.892, "weight_percent": 64}, {"shift_eV": 0.924, "weight_percent": 34}]}, "valence_edge": {"shift_eV": 0.004, "weight_kept_percent": 96, "on_the_dopant_percent": 0.4, "minority_spin_over_majority_eV": 0.033}, "gap_between_the_cell's_filled_and_empty_bands_at_the_k_points_run_eV": 0.009, "impurity_bands_in_the_gap": [{"spin": "majority", "range_at_its_few_k_points_eV": [1.62, 2.22], "on_the_dopant_percent": 34, "on_its_neighbours_percent": 42, "can_hold_electrons": 1}], "dopant's_own_levels": [{"shell": "s", "lies": "in the gap", "spin": "majority", "mean_eV": 2.22, "range_eV": [2.22, 2.22], "filled_percent": 100, "on_the_dopant_percent": 35}], "energies_looked_at_eV": [-1.0, 6.0], "notes": ["Its k-mesh is too coarse to give a wide band's mean level or filling, and may part one such band into several entries."]}, "r²SCAN, a meta-GGA": {"k_mesh": "4×4×4, shifted off Γ", "spin": "It was started with a moment, and the array's moments are all parallel. An edge's level is the two spins' mean.", "outcome": "The dopant mixes so strongly with the host's conduction band that its electrons are neither clearly free nor clearly bound, so they are given no number, Fermi level or mass.", "moment_bohr_magnetons": {"in_the_dopant's_sphere": 0.11, "in_its_neighbours'": 0.21}, "undoped_gap_eV": 1.232, "conduction_edge": {"note": "It isn't well defined, since the dopant spreads its weight over levels that lie well apart.", "split_in_the_majority_spin_between": [{"shift_eV": -0.453, "weight_percent": 79}, {"shift_eV": 1.122, "weight_percent": 20}]}, "valence_edge": {"shift_eV": 0.0, "weight_kept_percent": 95, "on_the_dopant_percent": 0.2, "minority_spin_over_majority_eV": 0.008}}, "TASK, a meta-GGA made for band gaps": {"k_mesh": "4×4×4, shifted off Γ", "spin": "It was started with a moment, and the array's moments are all parallel. An edge's level is the two spins' mean.", "outcome": "The dopant mixes so strongly with the host's conduction band that its electrons are neither clearly free nor clearly bound, so they are given no number, Fermi level or mass.", "moment_bohr_magnetons": {"cell": 0.94, "in_the_dopant's_sphere": 0.26, "in_its_neighbours'": 0.45}, "undoped_gap_eV": 2.069, "conduction_edge": {"note": "It isn't well defined, since the dopant spreads its weight over levels that lie well apart.", "split_in_the_majority_spin_between": [{"shift_eV": -0.844, "weight_percent": 58}, {"shift_eV": 0.771, "weight_percent": 40}]}, "valence_edge": {"shift_eV": 0.011, "weight_kept_percent": 96, "on_the_dopant_percent": 0.2, "minority_spin_over_majority_eV": 0.024}, "gap_between_the_cell's_filled_and_empty_bands_at_the_k_points_run_eV": -0.106, "impurity_bands_in_the_gap": [{"spin": "majority", "mean_eV": 1.63, "range_eV": [1.21, 1.72], "filled_percent": 97, "on_the_dopant_percent": 34, "on_its_neighbours_percent": 45, "can_hold_electrons": 1}], "dopant's_own_levels": [{"shell": "s", "lies": "in the gap", "spin": "majority", "mean_eV": 1.64, "range_eV": [1.27, 1.72], "filled_percent": 97, "on_the_dopant_percent": 34}, {"shell": "s", "lies": "in the conduction band", "spin": "minority", "mean_eV": 2.32, "range_eV": [2.04, 2.4], "filled_percent": 0, "on_the_dopant_percent": 33}], "energies_looked_at_eV": [-1.0, 5.6], "notes": ["The cell's own gap is negative, as its filled and empty bands overlap."]}, "LAK, a meta-GGA made for gaps and bonding": {"k_mesh": "4×4×4, shifted off Γ", "spin": "It was started with a moment, and the array's moments are all parallel. An edge's level is the two spins' mean.", "outcome": "The dopant mixes so strongly with the host's conduction band that its electrons are neither clearly free nor clearly bound, so they are given no number, Fermi level or mass.", "moment_bohr_magnetons": {"cell": 0.84, "in_the_dopant's_sphere": 0.21, "in_its_neighbours'": 0.39}, "undoped_gap_eV": 1.465, "conduction_edge": {"note": "It isn't well defined, since the dopant spreads its weight over levels that lie well apart.", "split_in_the_majority_spin_between": [{"shift_eV": -0.563, "weight_percent": 72}, {"shift_eV": 0.981, "weight_percent": 27}]}, "valence_edge": {"shift_eV": 0.005, "weight_kept_percent": 96, "on_the_dopant_percent": 0.2, "minority_spin_over_majority_eV": 0.018}, "dopant's_own_levels": [{"shell": "s", "lies": "in the conduction band", "spin": "majority", "mean_eV": 1.49, "range_eV": [1.3, 1.59], "filled_percent": 91, "on_the_dopant_percent": 31}], "energies_looked_at_eV": [-1.0, 5.0]}}, "run_times": ["PBEsol relaxation of a doped cell in VASP, 6 runs (72 atoms): 428 to 1,010 s each on 8 vCPUs (AMD EPYC).", "r²SCAN relaxation of a doped cell in VASP, 3 runs (72 atoms): 1,855 to 5,820 s each on 32 vCPUs (AMD EPYC).", "r²SCAN stress of the doped cell in VASP, 2 runs (72 atoms): 1,933 to 2,068 s each on 32 vCPUs (AMD EPYC).", "r²SCAN stress of the undoped cell in VASP (72 atoms): 1,327 s on 16 vCPUs (AMD EPYC).", "r²SCAN bands of the doped cell in VASP (72 atoms): 1,337 s on 32 vCPUs (AMD EPYC).", "r²SCAN bands of the undoped cell in VASP (72 atoms): 397 s on 32 vCPUs (AMD EPYC).", "r²SCAN bands of the undoped cell with carriers in a uniform background in VASP (72 atoms): 631 s on 32 vCPUs (AMD EPYC).", "TASK bands of the doped cell in VASP (72 atoms): 1,901 s on 32 vCPUs (AMD EPYC).", "TASK bands of the undoped cell in VASP (72 atoms): 728 s on 32 vCPUs (AMD EPYC).", "LAK bands of the doped cell in VASP (72 atoms): 1,655 s on 32 vCPUs (AMD EPYC).", "LAK bands of the undoped cell in VASP (72 atoms): 708 s on 32 vCPUs (AMD EPYC).", "HSE06 bands of the doped cell in VASP (72 atoms): 12,170 s on 32 vCPUs (Intel Xeon).", "HSE06 bands of the undoped cell in VASP (72 atoms): 4,231 s on 32 vCPUs (AMD EPYC)."]}